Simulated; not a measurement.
{"formula": "CaPd2Ge2", "space_group": "P4/nmm", "property": "relaxed structure and formation energy", "method": {"name": "r²SCAN", "program": "dft", "known_error": "On alloys and other crystals with few anions or none in our tests, it missed measured formation enthalpies by 0.05 eV per atom and volumes by 1.5% on average. Its competing phases and elements may have used any of our builds. Put on one zero, their energies agreed within 0.13 meV per atom in nine of ten, but about one magnetic run in fifty ended in another state."}, "notes": ["A learned potential took the relaxation's first steps, and DFT finished it. No distortion of lower symmetry was looked for, except any that an order of spins or orbitals brings, so the crystal may be unstable against one.", "The hull is built from a list of measured and predicted phases of these elements, in the same method. Most of those were relaxed by a learned potential and then loosely by DFT, which in a few left the potential's cell as it was.", "In our tests the cohesive energies of 22 transition metals missed by 0.4 eV per atom on average, and a compound carries its elements' errors in proportion.", "The states at the Fermi level are averaged over about 0.1 eV.", "A label such as Pd1 counts that element's sites, in the structure's order.", "The formation energy is relative to fcc Ca, fcc Pd (ferromagnetic in r²SCAN, unlike the real metal; the moments lower that metal by about 10 meV per Pd atom) and diamond Ge."], "values": {"formation_energy_eV_per_atom": -0.697, "energy_above_hull_meV_per_atom": 32, "cohesive_energy_eV_per_atom": 4.31, "band_gap_eV": 0.0, "states_at_fermi_level_per_eV_per_atom": 0.45, "unenhanced_sommerfeld_coefficient_mJ_per_K2_per_mol_of_atoms": 1.06, "density_g_per_cm3": 7.04, "volume_Å3_per_atom": 18.77, "magnetic_order": "none", "dimensions_of_bonding": 3, "is_polar": false, "nearest_neighbours_Å": {"Pd–Ge": 2.47, "Ca–Pd": 3.24}, "neighbours": {"Ca": "8 Pd (4 at 3.24 and 4 at 3.37 Å) and 8 Ge (4 at 3.28 and 4 at 3.33 Å) [1 more Ge at 3.93 Å]", "Pd1": "4 Ge at 2.51 Å, 4 Pd at 3.02 Å and 4 Ca at 3.37 Å", "Pd2": "5 Ge (1 at 2.47 and 4 at 2.53 Å) and 4 Ca at 3.24 Å", "Ge1": "4 Pd at 2.53 Å, 4 Ge at 3.02 Å and 4 Ca at 3.33 Å [distorted cuboctahedron]", "Ge2": "5 Pd (1 at 2.47 and 4 at 2.51 Å) and 4 Ca at 3.28 Å [1 more Ca at 3.93 Å]"}, "lowest_mixture_of_other_formulas": [{"formula": "CaPd6Ge4", "space_group": "P-6m2", "share_of_atoms": 0.518, "formation_energy_eV_per_atom": -0.633, "structure_is_from": "Alexandria"}, {"formula": "Ca2PdGe3", "space_group": "P6/mmm", "share_of_atoms": 0.282, "formation_energy_eV_per_atom": -0.746}, {"formula": "Ca5Pd6Ge6", "space_group": "Im-3m", "share_of_atoms": 0.2, "formation_energy_eV_per_atom": -0.825, "structure_is_from": "the Materials Project"}], "energy_above_that_mixture_meV_per_atom": 7}, "measured": ["Measured on CaPd2Ge2 (I4/mmm): Sommerfeld coefficient 1.76 mJ/(K² mol of atoms) (from 0.45 to 4.0 K, from the heat capacity, on a single crystal).", "Measured on CaPd2Ge2 (I4/mmm): band gap 0 eV (a metal, no gap)."], "structure": {"origin_choice": 2, "cell": {"a": 4.265, "c": 10.322}, "sites": [["Ca", "2c", 0.25, 0.25, 0.2528], ["Pd", "2a", 0.75, 0.25, 0], ["Pd", "2c", 0.25, 0.25, 0.6324], ["Ge", "2b", 0.75, 0.25, 0.5], ["Ge", "2c", 0.25, 0.25, 0.8718]], "relaxed_in": "r²SCAN", "before_relaxation": {"source": "a calculated one from the Alexandria database", "space_group": "P4/nmm", "origin_choice": 2, "cell": {"a": 4.275, "c": 10.526}, "sites": [["Ca", "2c", 0.25, 0.25, 0.2527], ["Pd", "2a", 0.75, 0.25, 0], ["Pd", "2c", 0.25, 0.25, 0.6354], ["Ge", "2b", 0.75, 0.25, 0.5], ["Ge", "2c", 0.25, 0.25, 0.8707]]}}, "notes_on_the_results": {"notes": ["The crystal lies 32 meV per atom above another structure of this formula, one from the Materials Project in space group I4/mmm. That structure has a formation energy of −0.729 eV per atom and 18.8 Å³ per atom, and is listed with 5 atoms in its primitive cell. On its own mesh of k-points, that structure's gap is zero in r²SCAN. The Materials Project or the COD lists a sample in that space group.", "The relaxed crystal is itself among the listed phases, one built by analogy with a form of CaPt₂Ge₂.", "No lower state came from starting with parallel spins."]}, "run_times": {"relaxation_and_ground_state": ["The learned potential PET-MAD, first guess at the structure, which DFT may not use (10 atoms): 10 s on 4 vCPUs (Intel Xeon).", "r²SCAN single point, 5 runs (10 atoms): from 6 s (192 k-points, light settings) to 25 s (64 k-points, spin-polarised) on 4 vCPUs, summing to 60 s.", "r²SCAN relaxation (10 atoms, 196 k-points, 6 steps): 14 s on 4 vCPUs (AMD EPYC).", "r²SCAN single point with band energies (10 atoms, 256 k-points, bands at 126 k-points): 9 s on 16 vCPUs (AMD EPYC).", "Together these used 8.0 vCPU-minutes."]}}